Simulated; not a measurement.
{"formula": "Sr2PtIrO6", "space_group": "C2/m", "property": "surface energy and band edges", "of": {"face": "(1 1 0)", "termination": "half a plane of Pt, with O at 0.82 Å beneath it as cut"}, "method": {"name": "r²SCAN on a slab, with HSE06 for the band edges that are marked so", "program": "dft", "known_error": "Magnets with a gap are untested, and on ten faces of other crystals ionisation energies were on average 0.8 eV too low in r²SCAN and 0.4 eV off in HSE06, and up to 1.7 and 1.1 too low."}, "notes": ["The slab was started in the crystal's magnetic order, and no other was tried at the face.", "The band edges are the crystal's own, and leave out the face's states in the gap.", "The moments are sizes, for each element's outermost atoms, however deep those lie. Each is within a sphere whose radius is about 0.4 of its atom's shortest bond, so a change in that bond at the face changes the value by that alone.", "The cut leaves half of one plane on each side, and a face that ends in a whole plane can have very different values.", "The cut breaks 14.0 Sr–O (2.55 to 2.80 Å) and 7.0 Pt–O (1.99 Å) bonds per nm², for the two new faces together.", "The slab's atoms weren't shaken in DFT, so any distortion that orders the orbitals at the face may have been missed. In our tests with a U on six faces whose ions have a choice of orbitals, shaking lowered two surface energies, by 12 and 23%.", "The slab is bare and stoichiometric. A learned potential (PET-OMat) chose its cut and starting positions, from which r²SCAN relaxed it, with its middle held. A reconstruction may have been missed.", "The remaining notes are on the crystal's structure and ground state.", "The ground state's two gaps alone don't show whether spin–orbit coupling has inverted the bands.", "With spin–orbit coupling a gap in r²SCAN is usually too narrow, unless the bands are inverted, so it needn't be nearer the real one than the gap without.", "The magnetic orders were compared without spin–orbit coupling, which is strong on Ir, and can change which is lowest.", "r²SCAN can choose the wrong magnetic order, or give one to a crystal that really has none."], "caution": "Some of these results are doubtful; see the notes after them.", "structure": {"cell": {"a": 10.709, "b": 5.384, "c": 4.956, "beta": 108.01}, "sites": [["Sr", "4i", 0.2282, 0, 0.713], ["Pt", "2a", 0, 0, 0], ["Ir", "2d", 0, 0.5, 0.5], ["O", "4i", 0.3302, 0, 0.2305], ["O", "8j", 0.0747, 0.2473, 0.3046]], "relaxed_in": "r²SCAN", "starting_structure": "a calculated one from the Alexandria database", "slab": {"atoms": 100, "thickness_A": 23.8, "surface_cell": {"a": 6.64, "b": 8.77, "gamma": 78.8}}}, "values": {"surface_energy_J_per_m2": 1.32, "ionisation_energy_eV": 4.31, "electron_affinity_eV": 4.0, "ionisation_energy_hse06_eV": 4.41, "electron_affinity_hse06_eV": 3.25, "gap_at_face_eV": 0.09, "empty_surface_states_below_conduction_bottom_eV": 0.22, "tensile_surface_stress_averaged_over_directions_N_per_m": -0.1, "outer_atoms_move_out_from_slab_middle_A": {"Pt": -0.46}, "moment_within_spheres_of_topmost_atoms_μB": {"O": 0.12, "Ir": {"least": 0.21, "greatest": 0.91}}, "their_moment_within_spheres_in_the_crystal_μB": {"O": 0.09, "Ir": 0.97}}, "ground_state": {"method": "r²SCAN", "program": "dft", "energy_above_hull_meV_per_atom": 35, "magnetic_order": "antiferromagnetic"}, "notes_on_the_results": {"notes": ["HSE06 changes the step in potential across the face by 0.6 eV, far more than usual, so its band edges are less sure.", "The values leave out spin–orbit coupling, which takes the crystal's gap from 0.31 to 0.16 eV, and can move both band edges. If it inverts the bands, the real face may have states that cross the gap.", "Another cut of this face gives 1.39 J/m², as the mean of its two sides.", "The remaining notes are on the crystal's structure and ground state.", "Without a U, the gap in r²SCAN of a compound with moments on an open d shell can be several times too narrow."]}, "run_times": {"this_property": ["The learned potential PET-OMat, first guess at the structure, which DFT may not use (20 atoms): 12 s on 4 vCPUs (AMD EPYC).", "The learned potential PET-OMat, screening and relaxations of candidate slabs, 4 runs: from 99 s (at most 96 atoms, 1 face) to 11 min (at most 200 atoms, 2 faces) on 16 vCPUs, summing to 22 min.", "r²SCAN relaxation in a fixed cell, 10 runs (spin-polarised, cell with vacuum): from 42 s (40 atoms, 15 k-points, 5 steps) to 13 min (100 atoms, 12 k-points, 10 steps) on 16 vCPUs, summing to 41 min.", "r²SCAN single point, 19 runs (spin-polarised): from 19 s (20 atoms, 126 k-points) to 6.4 min (100 atoms, 20 k-points, cell with vacuum) on 16 vCPUs, summing to 37 min.", "r²SCAN single point with band energies, 6 runs (spin-polarised): from 10 s (20 atoms, 81 k-points, bands at 1 k-point) to 19 min (100 atoms, 20 k-points, bands at 20 k-points, cell with vacuum) on 16 vCPUs, summing to 49 min.", "r²SCAN single point with band energies (20 atoms, 30 k-points, bands at 1 k-point, spin-polarised): 31 s on 4 vCPUs (Intel Xeon).", "HSE06 single point with band energies (20 atoms, 30 k-points, bands at 5 k-points, spin-polarised): 39 s on 16 vCPUs (AMD EPYC).", "HSE06 single point, 5 runs (6 k-points, spin-polarised, cell with vacuum): from 5.2 min (40 atoms) to 13 min (60 atoms) on 16 vCPUs, summing to 46 min.", "Together these used 52 vCPU-hours.", "These runs were for 5 cuts of its faces together."]}}